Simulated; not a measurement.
{"material": "amorphous Hf₀.₈B₀.₂O₁.₉ on GaN", "family": "amorphous insulators on GaN and silicon carbide", "design": {"channel": "GaN", "host": "Hf", "guest": "B", "share": 0.2, "nitrogen": 0}, "what": "one periodic stack of amorphous Hf₀.₈B₀.₂O₁.₉ and GaN(0001), with two interfaces", "formula": "Ga120Hf32B8H18N120O85", "method": "Quenched from the melt with the learned potential PET-MAD, and partly relaxed in r²SCAN with the channel's inner planes held. The barriers use this stack's line-up, HSE06 edges for the channel, and dielectric-dependent PBE0 edges for the vibrating glass. The channel is two mirrored halves, whose backs are capped with hydrogen and face each other across a gap.", "check_against_measurements": {"summary": "Barriers for holes were compared with 18 photoemission values from three groups, mostly of simple oxides on GaN. A change of insulator within one group's values was 0.63 eV off, against 1.03 eV for predicting no change, but among the metal oxides alone it was hardly better than predicting no change. Barriers for electrons failed the same check (1.6 eV off, no better than no change), and oxynitrides, the interface's own dipole and the other properties are unchecked.", "properties": {"barrier for holes": {"bar": "missed, with an error in a change of 0.63 eV, where 0.5 was allowed and predicting no change gives 1.03", "least_change_taken_as_resolved": "0.65 eV"}}, "failed": {"barrier for electrons": "an error in a change of 1.63 eV, against a bar of 0.50 and 1.60 for predicting no change"}}, "known_limit": "Against 12 measured cases on GaN and SiC, ten of this method's conduction edges were within about 0.8 eV, as often high as low. MgO's was about 3 eV too low, and that of an oxide of Al and Ti 1.5 eV too high. So a change in the barrier for electrons between insulators was no better than predicting none.", "caveats": ["By our own rule, a cell is partly crystallised if its cations' strongest Bragg peak is over half a perfect crystal's. Glassy ones have 0.15 to 0.4 of it, and some lie between.", "The hybrid's gaps of these glasses can miss those of real films by about 2 eV either way. Silica's is 9.9 eV against a measured 8.9 (Afanas'ev and Stesmans, 2000), and MgO's barriers on GaN are 2.3 eV for holes and 0.1 for electrons, against a measured 1.2 and 2.8 (Supardan and colleagues, 2019)."], "against_photoemission": "This very pair wasn't compared. In the check's HfO₂ on GaN, the barrier for holes is 0.31 eV above the median of 2 series of measurements (whose values span 1.3 eV). This design may miss by another amount.", "quench_ps": 13.8, "partly_crystallised": false, "strongest_bragg_peak_of_the_cations": 0.236, "barriers_ev": {"electrons": 1.457, "holes": 1.711}, "r2scan_gap_at_one_k_point_ev": 2.43, "largest_force_left_ev_angstrom": 0.097, "structure_from_learned_potential": {"lattice_angstrom": [[9.567, 5.524, 0.0], [-9.567, 5.524, 0.0], [0.0, 0.0, 46.734]], "sites_fractional": [["Ga", 0.0027, 0.4989, 0.6005], ["Ga", 0.168, 0.8326, 0.5994], ["Ga", 0.9983, 0.9933, 0.6007], ["Ga", 0.1683, 0.3303, 0.5995], ["Ga", 0.3391, 0.6664, 0.5997], ["Ga", 0.329, 0.1632, 0.6029], ["Ga", 0.504, 0.499, 0.6023], ["Ga", 0.6693, 0.8324, 0.6004], ["Ga", 0.502, 0.9993, 0.5967], ["Ga", 0.6673, 0.3294, 0.5974], ["Ga", 0.8348, 0.6637, 0.6008], ["Ga", 0.8343, 0.1671, 0.6007], ["N", 0.1707, 0.6655, 0.5867], ["N", 0.333, 0.0001, 0.5865], ["N", 0.1643, 0.1624, 0.5866], ["N", 0.339, 0.4995, 0.587], ["N", 0.5022, 0.8317, 0.5857], ["N", 0.4971, 0.3299, 0.5876], ["N", 0.6697, 0.6638, 0.587], ["N", 0.8345, 1.0, 0.5872], ["N", 0.6682, 0.1648, 0.5847], ["N", 0.8364, 0.4982, 0.5865], ["N", 0.9997, 0.8267, 0.5861], ["N", 0.0014, 0.3331, 0.5867], ["Ga", 0.1672, 0.6665, 0.5449], ["Ga", 0.3327, 0.0007, 0.5448], ["Ga", 0.1664, 0.1658, 0.5452], ["Ga", 0.3346, 0.5, 0.5451], ["Ga", 0.5004, 0.8325, 0.5443], ["Ga", 0.4983, 0.3327, 0.5454], ["Ga", 0.6669, 0.6658, 0.5452], ["Ga", 0.8336, 0.0001, 0.5453], ["Ga", 0.6675, 0.1666, 0.5438], ["Ga", 0.8345, 0.5006, 0.5447], ["Ga", 0.9996, 0.8323, 0.5447], ["Ga", 1.0, 0.3333, 0.545], ["N", 0.0, 0.5, 0.5311], ["N", 0.1667, 0.8333, 0.5311], ["N", 0.0, 0.0, 0.5311], ["N", 0.1667, 0.3333, 0.5311], ["N", 0.3333, 0.6667, 0.5311], ["N", 0.3333, 0.1667, 0.5311], ["N", 0.5, 0.5, 0.5311], ["N", 0.6667, 0.8333, 0.5311], ["N", 0.5, 0.0, 0.5311], ["N", 0.6667, 0.3333, 0.5311], ["N", 0.8333, 0.6667, 0.5311], ["N", 0.8333, 0.1667, 0.5311], ["Ga", 0.0, 0.5, 0.4892], ["Ga", 0.1667, 0.8333, 0.4892], ["Ga", 0.0, 0.0, 0.4892], ["Ga", 0.1667, 0.3333, 0.4892], ["Ga", 0.3333, 0.6667, 0.4892], ["Ga", 0.3333, 0.1667, 0.4892], ["Ga", 0.5, 0.5, 0.4892], ["Ga", 0.6667, 0.8333, 0.4892], ["Ga", 0.5, 0.0, 0.4892], ["Ga", 0.6667, 0.3333, 0.4892], ["Ga", 0.8333, 0.6667, 0.4892], ["Ga", 0.8333, 0.1667, 0.4892], ["N", 0.1667, 0.6667, 0.4755], ["N", 0.3333, 1.0, 0.4755], ["N", 0.1667, 0.1667, 0.4755], ["N", 0.3333, 0.5, 0.4755], ["N", 0.5, 0.8333, 0.4755], ["N", 0.5, 0.3333, 0.4755], ["N", 0.6667, 0.6667, 0.4755], ["N", 0.8333, 1.0, 0.4755], ["N", 0.6667, 0.1667, 0.4755], ["N", 0.8333, 0.5, 0.4755], ["N", 0.0, 0.8333, 0.4755], ["N", 1.0, 0.3333, 0.4755], ["Ga", 0.1667, 0.6667, 0.4336], ["Ga", 0.3333, 1.0, 0.4336], ["Ga", 0.1667, 0.1667, 0.4336], ["Ga", 0.3333, 0.5, 0.4336], ["Ga", 0.5, 0.8333, 0.4336], ["Ga", 0.5, 0.3333, 0.4336], ["Ga", 0.6667, 0.6667, 0.4336], ["Ga", 0.8333, 1.0, 0.4336], ["Ga", 0.6667, 0.1667, 0.4336], ["Ga", 0.8333, 0.5, 0.4336], ["Ga", 0.0, 0.8333, 0.4336], ["Ga", 1.0, 0.3333, 0.4336], ["N", 0.0, 0.5, 0.42], ["N", 0.1667, 0.8333, 0.42], ["N", 0.0, 0.0, 0.42], ["N", 0.1667, 0.3333, 0.42], ["N", 0.3333, 0.6667, 0.42], ["N", 0.3333, 0.1667, 0.42], ["N", 0.5, 0.5, 0.42], ["N", 0.6667, 0.8333, 0.42], ["N", 0.5, 0.0, 0.42], ["N", 0.6667, 0.3333, 0.42], ["N", 0.8333, 0.6667, 0.42], ["N", 0.8333, 0.1667, 0.42], ["Ga", 0.0, 0.5, 0.3781], ["Ga", 0.1667, 0.8333, 0.3781], ["Ga", 0.0, 0.0, 0.3781], ["Ga", 0.1667, 0.3333, 0.3781], ["Ga", 0.3333, 0.6667, 0.3781], ["Ga", 0.3333, 0.1667, 0.3781], ["Ga", 0.5, 0.5, 0.3781], ["Ga", 0.6667, 0.8333, 0.3781], ["Ga", 0.5, 0.0, 0.3781], ["Ga", 0.6667, 0.3333, 0.3781], ["Ga", 0.8333, 0.6667, 0.3781], ["Ga", 0.8333, 0.1667, 0.3781], ["N", 0.1667, 0.6667, 0.3644], ["N", 0.3333, 1.0, 0.3644], ["N", 0.1667, 0.1667, 0.3644], ["N", 0.3333, 0.5, 0.3644], ["N", 0.5, 0.8333, 0.3644], ["N", 0.5, 0.3333, 0.3644], ["N", 0.6667, 0.6667, 0.3644], ["N", 0.8333, 1.0, 0.3644], ["N", 0.6667, 0.1667, 0.3644], ["N", 0.8333, 0.5, 0.3644], ["N", 0.0, 0.8333, 0.3644], ["N", 1.0, 0.3333, 0.3644], ["H", 0.3333, 1.0, 0.3426], ["H", 0.1667, 0.1667, 0.3426], ["H", 0.3333, 0.5, 0.3426], ["H", 0.5, 0.8333, 0.3426], ["H", 0.6667, 0.6667, 0.3426], ["H", 0.6667, 0.1667, 0.3426], ["H", 0.8333, 0.5, 0.3426], ["H", 0.0, 0.8333, 0.3426], ["H", 1.0, 0.3333, 0.3426], ["Ga", 0.0006, 0.5, 0.0008], ["Ga", 0.1665, 0.8324, 0.9992], ["Ga", 0.0007, 0.0012, 0.9987], ["Ga", 0.1626, 0.3316, 0.0009], ["Ga", 0.3318, 0.6666, 0.0007], ["Ga", 0.3328, 0.1689, 0.0016], ["Ga", 0.4998, 0.5058, 0.0023], ["Ga", 0.6657, 0.8353, 0.0009], ["Ga", 0.4987, 0.0027, 0.0003], ["Ga", 0.6639, 0.3367, 0.9995], ["Ga", 0.8322, 0.6681, 0.9978], ["Ga", 0.8303, 0.165, 0.0012], ["N", 0.1662, 0.6677, 0.014], ["N", 0.3314, 0.9996, 0.0139], ["N", 0.1638, 0.1655, 0.0142], ["N", 0.3286, 0.4992, 0.0143], ["N", 0.4991, 0.835, 0.0135], ["N", 0.4975, 0.3365, 0.0146], ["N", 0.6706, 0.672, 0.0146], ["N", 0.8335, 0.0001, 0.014], ["N", 0.6648, 0.1699, 0.0137], ["N", 0.8344, 0.5034, 0.0128], ["N", 0.0002, 0.8329, 0.0124], ["N", 0.9963, 0.332, 0.0145], ["Ga", 0.1666, 0.6671, 0.0556], ["Ga", 0.3328, 0.9994, 0.0555], ["Ga", 0.1658, 0.1661, 0.0556], ["Ga", 0.3325, 0.4997, 0.0559], ["Ga", 0.5001, 0.8337, 0.0555], ["Ga", 0.4999, 0.3336, 0.0559], ["Ga", 0.6683, 0.6679, 0.0558], ["Ga", 0.8339, 1.0, 0.0555], ["Ga", 0.6665, 0.1675, 0.0554], ["Ga", 0.8335, 0.501, 0.0549], ["Ga", 0.9999, 0.833, 0.0546], ["Ga", 0.9996, 0.3332, 0.0558], ["N", 0.0, 0.5, 0.0693], ["N", 0.1667, 0.8333, 0.0693], ["N", 0.0, 0.0, 0.0693], ["N", 0.1667, 0.3333, 0.0693], ["N", 0.3333, 0.6667, 0.0693], ["N", 0.3333, 0.1667, 0.0693], ["N", 0.5, 0.5, 0.0693], ["N", 0.6667, 0.8333, 0.0693], ["N", 0.5, 0.0, 0.0693], ["N", 0.6667, 0.3333, 0.0693], ["N", 0.8333, 0.6667, 0.0693], ["N", 0.8333, 0.1667, 0.0693], ["Ga", 0.0, 0.5, 0.1111], ["Ga", 0.1667, 0.8333, 0.1111], ["Ga", 0.0, 0.0, 0.1111], ["Ga", 0.1667, 0.3333, 0.1111], ["Ga", 0.3333, 0.6667, 0.1111], ["Ga", 0.3333, 0.1667, 0.1111], ["Ga", 0.5, 0.5, 0.1111], ["Ga", 0.6667, 0.8333, 0.1111], ["Ga", 0.5, 0.0, 0.1111], ["Ga", 0.6667, 0.3333, 0.1111], ["Ga", 0.8333, 0.6667, 0.1111], ["Ga", 0.8333, 0.1667, 0.1111], ["N", 0.1667, 0.6667, 0.1248], ["N", 0.3333, 1.0, 0.1248], ["N", 0.1667, 0.1667, 0.1248], ["N", 0.3333, 0.5, 0.1248], ["N", 0.5, 0.8333, 0.1248], ["N", 0.5, 0.3333, 0.1248], ["N", 0.6667, 0.6667, 0.1248], ["N", 0.8333, 1.0, 0.1248], ["N", 0.6667, 0.1667, 0.1248], ["N", 0.8333, 0.5, 0.1248], ["N", 0.0, 0.8333, 0.1248], ["N", 1.0, 0.3333, 0.1248], ["Ga", 0.1667, 0.6667, 0.1667], ["Ga", 0.3333, 1.0, 0.1667], ["Ga", 0.1667, 0.1667, 0.1667], ["Ga", 0.3333, 0.5, 0.1667], ["Ga", 0.5, 0.8333, 0.1667], ["Ga", 0.5, 0.3333, 0.1667], ["Ga", 0.6667, 0.6667, 0.1667], ["Ga", 0.8333, 1.0, 0.1667], ["Ga", 0.6667, 0.1667, 0.1667], ["Ga", 0.8333, 0.5, 0.1667], ["Ga", 0.0, 0.8333, 0.1667], ["Ga", 1.0, 0.3333, 0.1667], ["N", 0.0, 0.5, 0.1804], ["N", 0.1667, 0.8333, 0.1804], ["N", 0.0, 0.0, 0.1804], ["N", 0.1667, 0.3333, 0.1804], ["N", 0.3333, 0.6667, 0.1804], ["N", 0.3333, 0.1667, 0.1804], ["N", 0.5, 0.5, 0.1804], ["N", 0.6667, 0.8333, 0.1804], ["N", 0.5, 0.0, 0.1804], ["N", 0.6667, 0.3333, 0.1804], ["N", 0.8333, 0.6667, 0.1804], ["N", 0.8333, 0.1667, 0.1804], ["Ga", 0.0, 0.5, 0.2223], ["Ga", 0.1667, 0.8333, 0.2223], ["Ga", 0.0, 0.0, 0.2223], ["Ga", 0.1667, 0.3333, 0.2223], ["Ga", 0.3333, 0.6667, 0.2223], ["Ga", 0.3333, 0.1667, 0.2223], ["Ga", 0.5, 0.5, 0.2223], ["Ga", 0.6667, 0.8333, 0.2223], ["Ga", 0.5, 0.0, 0.2223], ["Ga", 0.6667, 0.3333, 0.2223], ["Ga", 0.8333, 0.6667, 0.2223], ["Ga", 0.8333, 0.1667, 0.2223], ["N", 0.1667, 0.6667, 0.236], ["N", 0.3333, 1.0, 0.236], ["N", 0.1667, 0.1667, 0.236], ["N", 0.3333, 0.5, 0.236], ["N", 0.5, 0.8333, 0.236], ["N", 0.5, 0.3333, 0.236], ["N", 0.6667, 0.6667, 0.236], ["N", 0.8333, 1.0, 0.236], ["N", 0.6667, 0.1667, 0.236], ["N", 0.8333, 0.5, 0.236], ["N", 0.0, 0.8333, 0.236], ["N", 1.0, 0.3333, 0.236], ["H", 0.3333, 1.0, 0.2578], ["H", 0.1667, 0.1667, 0.2578], ["H", 0.3333, 0.5, 0.2578], ["H", 0.5, 0.8333, 0.2578], ["H", 0.6667, 0.6667, 0.2578], ["H", 0.6667, 0.1667, 0.2578], ["H", 0.8333, 0.5, 0.2578], ["H", 0.0, 0.8333, 0.2578], ["H", 1.0, 0.3333, 0.2578], ["Hf", 0.244, 0.2477, 0.9319], ["B", 0.8706, 0.6096, 0.7971], ["O", 0.8365, 0.9936, 0.8578], ["O", 0.6651, 0.3216, 0.6371], ["O", 0.3461, 0.9808, 0.8511], ["O", 0.6311, 0.5852, 0.6931], ["O", 0.2675, 0.5109, 0.7557], ["O", 0.6574, 0.0691, 0.7899], ["O", 0.8226, 0.1586, 0.9615], ["O", 0.4354, 0.1394, 0.7937], ["Hf", 0.6615, 0.2563, 0.8868], ["Hf", 0.3199, 0.0037, 0.9355], ["O", 0.6589, 0.3891, 0.8083], ["O", 0.9833, 0.9837, 0.9595], ["O", 0.4124, 0.5941, 0.815], ["O", 0.5906, 0.2827, 0.6885], ["O", 0.3203, 0.4399, 0.8546], ["O", 0.4199, 0.4147, 0.9216], ["O", 0.2953, 0.1444, 0.6413], ["Hf", 0.5323, 0.6835, 0.6678], ["O", 0.0639, 0.6388, 0.7365], ["B", 0.6486, 0.3308, 0.8338], ["O", 0.184, 0.8247, 0.9591], ["O", 0.4118, 0.7902, 0.7991], ["O", 0.3993, 0.017, 0.6881], ["O", 0.3387, 0.5572, 0.6916], ["Hf", 0.1776, 0.4912, 0.6616], ["O", 0.5479, 0.0569, 0.739], ["O", 0.8352, 0.5775, 0.7678], ["Hf", 0.4272, 0.9004, 0.8787], ["Hf", 0.9795, 0.321, 0.9366], ["O", 0.7403, 0.1148, 0.6957], ["O", 0.1763, 0.3516, 0.6381], ["O", 0.8191, 0.7142, 0.7264], ["O", 0.14, 0.3101, 0.9618], ["O", 0.6489, 0.3672, 0.9621], ["B", 0.4128, 0.7199, 0.8241], ["O", 0.3318, 0.6685, 0.9609], ["O", 0.8519, 0.5204, 0.6918], ["O", 0.1381, 0.5548, 0.8498], ["Hf", 0.4758, 0.6587, 0.9322], ["O", 0.5004, 0.0869, 0.9078], ["O", 0.5053, 0.001, 0.6367], ["O", 0.2639, 0.8294, 0.9073], ["O", 0.6969, 0.8105, 0.7004], ["Hf", 0.4547, 0.161, 0.719], ["O", 0.8103, 0.6768, 0.9577], ["O", 0.6674, 0.8583, 0.9597], ["Hf", 0.0961, 0.8339, 0.7342], ["O", 0.5303, 0.2547, 0.85], ["O", 0.2319, 0.0841, 0.9121], ["O", 0.7684, 0.3418, 0.8478], ["Hf", 0.135, 0.0433, 0.6667], ["O", 0.4142, 0.7695, 0.7388], ["O", 0.6273, 0.3398, 0.7444], ["O", 0.6482, 0.8038, 0.6384], ["O", 0.1037, 0.2818, 0.9093], ["Hf", 0.8441, 0.1502, 0.775], ["Hf", 0.6682, 0.4648, 0.6642], ["B", 0.7628, 0.0029, 0.88], ["O", 0.6477, 0.8183, 0.7602], ["O", 0.1686, 0.1449, 0.8512], ["B", 0.7239, 0.7065, 0.7071], ["O", 0.9959, 0.8944, 0.7639], ["O", 0.0305, 0.1332, 0.681], ["O", 0.7878, 0.2348, 0.9145], ["Hf", 0.8374, 0.458, 0.7347], ["O", 0.9931, 0.9479, 0.638], ["O", 0.0687, 0.8523, 0.692], ["Hf", 0.3522, 0.8581, 0.6634], ["O", 0.9953, 0.2885, 0.8596], ["O", 0.3576, 0.2584, 0.7477], ["O", 0.6584, 0.682, 0.9158], ["O", 0.8118, 0.183, 0.6389], ["O", 0.3189, 0.1569, 0.9624], ["O", 0.8357, 0.6275, 0.6413], ["Hf", 0.9686, 0.4232, 0.8311], ["Hf", 0.6305, 0.4944, 0.9361], ["O", 0.0308, 0.5261, 0.6409], ["Hf", 0.5145, 0.3565, 0.7782], ["B", 0.2355, 0.206, 0.7309], ["Hf", 0.2265, 0.5939, 0.7228], ["O", 0.0457, 0.4893, 0.9088], ["O", 0.0652, 0.4128, 0.7], ["Hf", 0.6542, 0.1555, 0.6611], ["O", 0.1899, 0.6874, 0.6848], ["O", 0.1219, 0.2169, 0.7357], ["Hf", 0.4552, 0.9849, 0.7772], ["O", 0.1568, 0.0239, 0.8018], ["O", 0.9516, 0.5678, 0.8096], ["Hf", 0.3169, 0.1229, 0.8319], ["O", 0.5175, 0.5583, 0.9649], ["O", 0.4999, 0.0187, 0.9606], ["O", 0.655, 0.0329, 0.8762], ["O", 0.8821, 0.3139, 0.7479], ["Hf", 0.9607, 0.2022, 0.7096], ["O", 0.5043, 0.8449, 0.6847], ["O", 0.7967, 0.9854, 0.9082], ["O", 0.9442, 0.0324, 0.7955], ["Hf", 0.0094, 0.6738, 0.6652], ["Hf", 0.6243, 0.9311, 0.7213], ["Hf", 0.7733, 0.738, 0.7679], ["Hf", 0.176, 0.4485, 0.8795], ["Hf", 0.1808, 0.6556, 0.9337], ["O", 0.2839, 0.9459, 0.7487], ["Hf", 0.8185, 0.8504, 0.9377], ["O", 0.5694, 0.5604, 0.7698], ["O", 0.681, 0.4234, 0.9018], ["O", 0.5302, 0.5091, 0.6427], ["Hf", 0.6521, 0.0368, 0.9328], ["O", 0.3883, 0.3622, 0.8127], ["O", 0.9756, 0.2765, 0.806], ["B", 0.3738, 0.4589, 0.8286], ["O", 0.5145, 0.8473, 0.9154], ["O", 0.4282, 0.7634, 0.8507], ["O", 0.0275, 0.4967, 0.9615], ["O", 0.8319, 0.0492, 0.7388], ["B", 0.0394, 0.9878, 0.7876], ["O", 0.8288, 0.7009, 0.8065], ["O", 0.1742, 0.8245, 0.6398], ["O", 0.3048, 0.5955, 0.9084], ["Hf", 1.0, 0.1368, 0.8373], ["O", 0.2514, 0.1313, 0.7083], ["O", 0.3481, 0.6699, 0.6408], ["Hf", 0.447, 0.6562, 0.7704]]}, "structure_after_r2scan": {"lattice_angstrom": [[9.567, 5.524, 0.0], [-9.567, 5.524, 0.0], [0.0, 0.0, 46.734]], "sites_fractional": [["Ga", 0.0032, 0.4989, 0.6005], ["Ga", 0.1672, 0.832, 0.5995], ["Ga", 0.9987, 0.9943, 0.6005], ["Ga", 0.1688, 0.3312, 0.5996], ["Ga", 0.3392, 0.6671, 0.5997], ["Ga", 0.3285, 0.1629, 0.6034], ["Ga", 0.5037, 0.4991, 0.6024], ["Ga", 0.6694, 0.8324, 0.6003], ["Ga", 0.5011, 0.0003, 0.5971], ["Ga", 0.6686, 0.3299, 0.5978], ["Ga", 0.8337, 0.6628, 0.6011], ["Ga", 0.8351, 0.1661, 0.5998], ["N", 0.1707, 0.6657, 0.5867], ["N", 0.3323, 0.0001, 0.5867], ["N", 0.1652, 0.1633, 0.5868], ["N", 0.3394, 0.5004, 0.587], ["N", 0.5025, 0.8332, 0.586], ["N", 0.4978, 0.3297, 0.5881], ["N", 0.6694, 0.6636, 0.587], ["N", 0.8347, 0.9991, 0.5868], ["N", 0.6681, 0.1649, 0.5849], ["N", 0.8368, 0.4984, 0.5866], ["N", 0.9989, 0.8266, 0.5864], ["N", 0.0018, 0.3334, 0.5866], ["Ga", 0.1673, 0.6666, 0.5449], ["Ga", 0.3326, 0.0007, 0.5449], ["Ga", 0.1666, 0.166, 0.5453], ["Ga", 0.3348, 0.5002, 0.5451], ["Ga", 0.5004, 0.8329, 0.5445], ["Ga", 0.4984, 0.3326, 0.5456], ["Ga", 0.667, 0.6658, 0.5453], ["Ga", 0.8337, 0.9999, 0.5451], ["Ga", 0.6673, 0.1666, 0.5439], ["Ga", 0.8345, 0.5007, 0.5448], ["Ga", 0.9994, 0.8321, 0.5449], ["Ga", 0.0002, 0.3336, 0.5449], ["N", 0.0, 0.5, 0.5311], ["N", 0.1667, 0.8333, 0.5311], ["N", 0.0, 0.0, 0.5311], ["N", 0.1667, 0.3333, 0.5311], ["N", 0.3333, 0.6667, 0.5311], ["N", 0.3333, 0.1667, 0.5311], ["N", 0.5, 0.5, 0.5311], ["N", 0.6667, 0.8333, 0.5311], ["N", 0.5, 0.0, 0.5311], ["N", 0.6667, 0.3333, 0.5311], ["N", 0.8333, 0.6667, 0.5311], ["N", 0.8333, 0.1667, 0.5311], ["Ga", 0.0, 0.5, 0.4892], ["Ga", 0.1667, 0.8333, 0.4892], ["Ga", 0.0, 0.0, 0.4892], ["Ga", 0.1667, 0.3333, 0.4892], ["Ga", 0.3333, 0.6667, 0.4892], ["Ga", 0.3333, 0.1667, 0.4892], ["Ga", 0.5, 0.5, 0.4892], ["Ga", 0.6667, 0.8333, 0.4892], ["Ga", 0.5, 0.0, 0.4892], ["Ga", 0.6667, 0.3333, 0.4892], ["Ga", 0.8333, 0.6667, 0.4892], ["Ga", 0.8333, 0.1667, 0.4892], ["N", 0.1667, 0.6667, 0.4755], ["N", 0.3333, 1.0, 0.4755], ["N", 0.1667, 0.1667, 0.4755], ["N", 0.3333, 0.5, 0.4755], ["N", 0.5, 0.8333, 0.4755], ["N", 0.5, 0.3333, 0.4755], ["N", 0.6667, 0.6667, 0.4755], ["N", 0.8333, 1.0, 0.4755], ["N", 0.6667, 0.1667, 0.4755], ["N", 0.8333, 0.5, 0.4755], ["N", 0.0, 0.8333, 0.4755], ["N", 1.0, 0.3333, 0.4755], ["Ga", 0.1667, 0.6667, 0.4336], ["Ga", 0.3333, 1.0, 0.4336], ["Ga", 0.1667, 0.1667, 0.4336], ["Ga", 0.3333, 0.5, 0.4336], ["Ga", 0.5, 0.8333, 0.4336], ["Ga", 0.5, 0.3333, 0.4336], ["Ga", 0.6667, 0.6667, 0.4336], ["Ga", 0.8333, 1.0, 0.4336], ["Ga", 0.6667, 0.1667, 0.4336], ["Ga", 0.8333, 0.5, 0.4336], ["Ga", 0.0, 0.8333, 0.4336], ["Ga", 1.0, 0.3333, 0.4336], ["N", 0.0, 0.5, 0.42], ["N", 0.1667, 0.8333, 0.42], ["N", 0.0, 0.0, 0.42], ["N", 0.1667, 0.3333, 0.42], ["N", 0.3333, 0.6667, 0.42], ["N", 0.3333, 0.1667, 0.42], ["N", 0.5, 0.5, 0.42], ["N", 0.6667, 0.8333, 0.42], ["N", 0.5, 0.0, 0.42], ["N", 0.6667, 0.3333, 0.42], ["N", 0.8333, 0.6667, 0.42], ["N", 0.8333, 0.1667, 0.42], ["Ga", 0.0, 0.5, 0.3781], ["Ga", 0.1667, 0.8333, 0.3781], ["Ga", 0.0, 0.0, 0.3781], ["Ga", 0.1667, 0.3333, 0.3781], ["Ga", 0.3333, 0.6667, 0.3781], ["Ga", 0.3333, 0.1667, 0.3781], ["Ga", 0.5, 0.5, 0.3781], ["Ga", 0.6667, 0.8333, 0.3781], ["Ga", 0.5, 0.0, 0.3781], ["Ga", 0.6667, 0.3333, 0.3781], ["Ga", 0.8333, 0.6667, 0.3781], ["Ga", 0.8333, 0.1667, 0.3781], ["N", 0.1667, 0.6667, 0.3644], ["N", 0.3333, 1.0, 0.3644], ["N", 0.1667, 0.1667, 0.3644], ["N", 0.3333, 0.5, 0.3644], ["N", 0.5, 0.8333, 0.3644], ["N", 0.5, 0.3333, 0.3644], ["N", 0.6667, 0.6667, 0.3644], ["N", 0.8333, 1.0, 0.3644], ["N", 0.6667, 0.1667, 0.3644], ["N", 0.8333, 0.5, 0.3644], ["N", 0.0, 0.8333, 0.3644], ["N", 1.0, 0.3333, 0.3644], ["H", 0.3333, 1.0, 0.3426], ["H", 0.1667, 0.1667, 0.3426], ["H", 0.3333, 0.5, 0.3426], ["H", 0.5, 0.8333, 0.3426], ["H", 0.6667, 0.6667, 0.3426], ["H", 0.6667, 0.1667, 0.3426], ["H", 0.8333, 0.5, 0.3426], ["H", 0.0, 0.8333, 0.3426], ["H", 1.0, 0.3333, 0.3426], ["Ga", 0.0008, 0.5008, 0.0006], ["Ga", 0.1663, 0.833, 0.9991], ["Ga", 0.0003, 0.002, 0.9988], ["Ga", 0.1625, 0.332, 0.0007], ["Ga", 0.3317, 0.6683, 0.0013], ["Ga", 0.3322, 0.1683, 0.0017], ["Ga", 0.4984, 0.506, 0.0014], ["Ga", 0.6662, 0.8367, 0.0008], ["Ga", 0.4993, 0.0042, 0.0002], ["Ga", 0.6637, 0.338, 0.9991], ["Ga", 0.8315, 0.669, 0.9978], ["Ga", 0.8307, 0.1665, 0.001], ["N", 0.1657, 0.6685, 0.0141], ["N", 0.3315, 0.9995, 0.0139], ["N", 0.1638, 0.1661, 0.0142], ["N", 0.3285, 0.5003, 0.0142], ["N", 0.5, 0.8367, 0.0136], ["N", 0.4972, 0.3374, 0.0142], ["N", 0.6689, 0.6718, 0.0141], ["N", 0.8335, 0.0013, 0.0139], ["N", 0.6653, 0.1713, 0.0135], ["N", 0.8345, 0.5044, 0.0126], ["N", 1.0, 0.8338, 0.0123], ["N", 0.9967, 0.333, 0.0143], ["Ga", 0.1663, 0.6671, 0.0556], ["Ga", 0.3328, 0.9994, 0.0555], ["Ga", 0.1658, 0.1662, 0.0556], ["Ga", 0.3325, 0.4997, 0.0558], ["Ga", 0.5004, 0.8341, 0.0556], ["Ga", 0.4999, 0.3339, 0.0556], ["Ga", 0.6679, 0.6677, 0.0556], ["Ga", 0.8339, 0.0002, 0.0555], ["Ga", 0.6665, 0.1677, 0.0553], ["Ga", 0.8335, 0.5011, 0.0548], ["Ga", 0.9998, 0.8331, 0.0546], ["Ga", 0.9996, 0.3333, 0.0557], ["N", 0.0, 0.5, 0.0693], ["N", 0.1667, 0.8333, 0.0693], ["N", 0.0, 0.0, 0.0693], ["N", 0.1667, 0.3333, 0.0693], ["N", 0.3333, 0.6667, 0.0693], ["N", 0.3333, 0.1667, 0.0693], ["N", 0.5, 0.5, 0.0693], ["N", 0.6667, 0.8333, 0.0693], ["N", 0.5, 0.0, 0.0693], ["N", 0.6667, 0.3333, 0.0693], ["N", 0.8333, 0.6667, 0.0693], ["N", 0.8333, 0.1667, 0.0693], ["Ga", 0.0, 0.5, 0.1111], ["Ga", 0.1667, 0.8333, 0.1111], ["Ga", 0.0, 0.0, 0.1111], ["Ga", 0.1667, 0.3333, 0.1111], ["Ga", 0.3333, 0.6667, 0.1111], ["Ga", 0.3333, 0.1667, 0.1111], ["Ga", 0.5, 0.5, 0.1111], ["Ga", 0.6667, 0.8333, 0.1111], ["Ga", 0.5, 0.0, 0.1111], ["Ga", 0.6667, 0.3333, 0.1111], ["Ga", 0.8333, 0.6667, 0.1111], ["Ga", 0.8333, 0.1667, 0.1111], ["N", 0.1667, 0.6667, 0.1248], ["N", 0.3333, 1.0, 0.1248], ["N", 0.1667, 0.1667, 0.1248], ["N", 0.3333, 0.5, 0.1248], ["N", 0.5, 0.8333, 0.1248], ["N", 0.5, 0.3333, 0.1248], ["N", 0.6667, 0.6667, 0.1248], ["N", 0.8333, 1.0, 0.1248], ["N", 0.6667, 0.1667, 0.1248], ["N", 0.8333, 0.5, 0.1248], ["N", 0.0, 0.8333, 0.1248], ["N", 1.0, 0.3333, 0.1248], ["Ga", 0.1667, 0.6667, 0.1667], ["Ga", 0.3333, 1.0, 0.1667], ["Ga", 0.1667, 0.1667, 0.1667], ["Ga", 0.3333, 0.5, 0.1667], ["Ga", 0.5, 0.8333, 0.1667], ["Ga", 0.5, 0.3333, 0.1667], ["Ga", 0.6667, 0.6667, 0.1667], ["Ga", 0.8333, 1.0, 0.1667], ["Ga", 0.6667, 0.1667, 0.1667], ["Ga", 0.8333, 0.5, 0.1667], ["Ga", 0.0, 0.8333, 0.1667], ["Ga", 1.0, 0.3333, 0.1667], ["N", 0.0, 0.5, 0.1804], ["N", 0.1667, 0.8333, 0.1804], ["N", 0.0, 0.0, 0.1804], ["N", 0.1667, 0.3333, 0.1804], ["N", 0.3333, 0.6667, 0.1804], ["N", 0.3333, 0.1667, 0.1804], ["N", 0.5, 0.5, 0.1804], ["N", 0.6667, 0.8333, 0.1804], ["N", 0.5, 0.0, 0.1804], ["N", 0.6667, 0.3333, 0.1804], ["N", 0.8333, 0.6667, 0.1804], ["N", 0.8333, 0.1667, 0.1804], ["Ga", 0.0, 0.5, 0.2223], ["Ga", 0.1667, 0.8333, 0.2223], ["Ga", 0.0, 0.0, 0.2223], ["Ga", 0.1667, 0.3333, 0.2223], ["Ga", 0.3333, 0.6667, 0.2223], ["Ga", 0.3333, 0.1667, 0.2223], ["Ga", 0.5, 0.5, 0.2223], ["Ga", 0.6667, 0.8333, 0.2223], ["Ga", 0.5, 0.0, 0.2223], ["Ga", 0.6667, 0.3333, 0.2223], ["Ga", 0.8333, 0.6667, 0.2223], ["Ga", 0.8333, 0.1667, 0.2223], ["N", 0.1667, 0.6667, 0.236], ["N", 0.3333, 1.0, 0.236], ["N", 0.1667, 0.1667, 0.236], ["N", 0.3333, 0.5, 0.236], ["N", 0.5, 0.8333, 0.236], ["N", 0.5, 0.3333, 0.236], ["N", 0.6667, 0.6667, 0.236], ["N", 0.8333, 1.0, 0.236], ["N", 0.6667, 0.1667, 0.236], ["N", 0.8333, 0.5, 0.236], ["N", 0.0, 0.8333, 0.236], ["N", 1.0, 0.3333, 0.236], ["H", 0.3333, 1.0, 0.2578], ["H", 0.1667, 0.1667, 0.2578], ["H", 0.3333, 0.5, 0.2578], ["H", 0.5, 0.8333, 0.2578], ["H", 0.6667, 0.6667, 0.2578], ["H", 0.6667, 0.1667, 0.2578], ["H", 0.8333, 0.5, 0.2578], ["H", 0.0, 0.8333, 0.2578], ["H", 1.0, 0.3333, 0.2578], ["Hf", 0.2381, 0.2364, 0.9319], ["B", 0.8796, 0.6228, 0.7982], ["O", 0.8383, 0.0003, 0.8576], ["O", 0.6743, 0.3222, 0.6376], ["O", 0.3532, 0.9909, 0.8497], ["O", 0.6288, 0.5837, 0.6928], ["O", 0.2669, 0.521, 0.7568], ["O", 0.6692, 0.0817, 0.7897], ["O", 0.8241, 0.1625, 0.9612], ["O", 0.4459, 0.1522, 0.7932], ["Hf", 0.6649, 0.2659, 0.8865], ["Hf", 0.32, 0.0022, 0.9354], ["O", 0.6652, 0.4013, 0.8083], ["O", 0.981, 0.9868, 0.9595], ["O", 0.4174, 0.6003, 0.815], ["O", 0.5754, 0.269, 0.6879], ["O", 0.3308, 0.4466, 0.8549], ["O", 0.4218, 0.3819, 0.9208], ["O", 0.2951, 0.1433, 0.6419], ["Hf", 0.5349, 0.689, 0.668], ["O", 0.0717, 0.6571, 0.735], ["B", 0.6551, 0.3418, 0.8337], ["O", 0.1831, 0.824, 0.959], ["O", 0.4202, 0.7982, 0.7992], ["O", 0.3649, 0.9993, 0.6909], ["O", 0.3443, 0.5686, 0.6916], ["Hf", 0.1807, 0.495, 0.6618], ["O", 0.5528, 0.062, 0.739], ["O", 0.8439, 0.5876, 0.769], ["Hf", 0.4305, 0.909, 0.878], ["Hf", 0.9835, 0.3237, 0.9362], ["O", 0.7509, 0.1226, 0.6958], ["O", 0.1795, 0.3563, 0.638], ["O", 0.8133, 0.7086, 0.7268], ["O", 0.1397, 0.3089, 0.9617], ["O", 0.6494, 0.368, 0.9616], ["B", 0.4198, 0.7264, 0.8242], ["O", 0.3353, 0.679, 0.9617], ["O", 0.8459, 0.5141, 0.6918], ["O", 0.1498, 0.5626, 0.8503], ["Hf", 0.4845, 0.6781, 0.9337], ["O", 0.5018, 0.0949, 0.9074], ["O", 0.5006, 0.0075, 0.6372], ["O", 0.2677, 0.8303, 0.9068], ["O", 0.6931, 0.8079, 0.7012], ["Hf", 0.4489, 0.1529, 0.7201], ["O", 0.8081, 0.6798, 0.958], ["O", 0.6673, 0.8576, 0.9596], ["Hf", 0.1142, 0.8611, 0.733], ["O", 0.5356, 0.2656, 0.8496], ["O", 0.2187, 0.0691, 0.9124], ["O", 0.7739, 0.3511, 0.8477], ["Hf", 0.1328, 0.0377, 0.667], ["O", 0.4213, 0.773, 0.7375], ["O", 0.6354, 0.3501, 0.7442], ["O", 0.6508, 0.8067, 0.6383], ["O", 0.1078, 0.2843, 0.909], ["Hf", 0.8558, 0.1639, 0.7748], ["Hf", 0.662, 0.4577, 0.6647], ["B", 0.7639, 0.0077, 0.88], ["O", 0.6527, 0.8265, 0.7605], ["O", 0.1707, 0.1513, 0.8498], ["B", 0.7187, 0.702, 0.7077], ["O", 0.0025, 0.9042, 0.763], ["O", 0.043, 0.1412, 0.6821], ["O", 0.7923, 0.2424, 0.9137], ["Hf", 0.8452, 0.4718, 0.7355], ["O", 0.9931, 0.9551, 0.6382], ["O", 0.0565, 0.8441, 0.6905], ["Hf", 0.3489, 0.8591, 0.6637], ["O", 0.0013, 0.2974, 0.86], ["O", 0.3635, 0.2636, 0.7458], ["O", 0.6546, 0.6826, 0.916], ["O", 0.8128, 0.1731, 0.6382], ["O", 0.3142, 0.1494, 0.9627], ["O", 0.8322, 0.6241, 0.6414], ["Hf", 0.9776, 0.4349, 0.8319], ["Hf", 0.6253, 0.491, 0.9353], ["O", 0.0316, 0.5247, 0.6407], ["Hf", 0.5237, 0.3657, 0.7776], ["B", 0.2279, 0.1967, 0.7341], ["Hf", 0.2289, 0.6027, 0.7233], ["O", 0.0533, 0.493, 0.9085], ["O", 0.0722, 0.4175, 0.7003], ["Hf", 0.6616, 0.1535, 0.6606], ["O", 0.1888, 0.6861, 0.6839], ["O", 0.1242, 0.2238, 0.7379], ["Hf", 0.4652, 0.9946, 0.7789], ["O", 0.1686, 0.0344, 0.7999], ["O", 0.9592, 0.5802, 0.8112], ["Hf", 0.3228, 0.1346, 0.8311], ["O", 0.5071, 0.5514, 0.9635], ["O", 0.5016, 0.0213, 0.9606], ["O", 0.6572, 0.0394, 0.8761], ["O", 0.8904, 0.3266, 0.748], ["Hf", 0.9676, 0.2085, 0.7098], ["O", 0.5147, 0.8636, 0.6837], ["O", 0.7962, 0.9888, 0.9081], ["O", 0.9551, 0.0441, 0.7953], ["Hf", 0.0042, 0.669, 0.6657], ["Hf", 0.6309, 0.9372, 0.7217], ["Hf", 0.7801, 0.7471, 0.7682], ["Hf", 0.1853, 0.4537, 0.88], ["Hf", 0.184, 0.6585, 0.9338], ["O", 0.2955, 0.9474, 0.7516], ["Hf", 0.8202, 0.8512, 0.9372], ["O", 0.5741, 0.5684, 0.7697], ["O", 0.6959, 0.4369, 0.9013], ["O", 0.5295, 0.5083, 0.6427], ["Hf", 0.6554, 0.0474, 0.9324], ["O", 0.3924, 0.3683, 0.8121], ["O", 0.9827, 0.2887, 0.8064], ["B", 0.38, 0.4654, 0.8284], ["O", 0.5175, 0.8586, 0.9152], ["O", 0.4364, 0.7722, 0.8507], ["O", 0.0305, 0.4986, 0.9614], ["O", 0.8374, 0.0566, 0.7391], ["B", 0.0485, 0.9985, 0.7869], ["O", 0.8381, 0.7153, 0.8068], ["O", 0.1707, 0.8243, 0.6397], ["O", 0.3131, 0.5971, 0.9097], ["Hf", 0.0014, 0.145, 0.8374], ["O", 0.2188, 0.0897, 0.7157], ["O", 0.3505, 0.6742, 0.6407], ["Hf", 0.4511, 0.6625, 0.7702]]}, "definitions": "The barrier for holes is the channel's valence edge less the insulator's, and that for electrons is the insulator's conduction edge less the channel's. By our own rule, the glass's valence edge passes over one filled level for every 20 anions, which in oxides usually puts it 0.2 to 0.7 eV under the highest, and with nitrogen can put it further. Its conduction edge passes over up to as many empty levels that are spread over fewer than ten atoms.", "run_times": ["r²SCAN and HSE06 on the channel's crystal (4 atoms): 11 s on 16 vCPUs (Intel Xeon).", "melt, quench and vibrations of the glass with PET-MAD, 6 runs (116 atoms): 1,076 to 4,463 s each on 4 vCPUs (AMD EPYC, Intel Xeon).", "r²SCAN relaxation of the glass in the DFT code, 6 runs (116 atoms): 196 to 1,174 s each on 16 vCPUs (AMD EPYC, Intel Xeon).", "levels of the glass in the DFT code, once with HSE06 and twice with dielectric-dependent PBE0, 6 runs (116 atoms): 834 to 1,668 s each on 16 vCPUs (Intel Xeon).", "melt and quench of the insulator on the channel with PET-MAD, 10 runs (293 atoms): 822 to 1,838 s each on 16 vCPUs (AMD EPYC, Intel Xeon).", "r²SCAN relaxation of the stack in the DFT code, 10 runs (383 atoms): 527 to 938 s each on 16 vCPUs (AMD EPYC, Intel Xeon)."]}